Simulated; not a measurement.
{"formula": "HgUO2(TeO3)2", "space_group": "C2/m", "property": "relaxed structure and formation energy", "method": {"name": "r²SCAN+rVV10", "program": "dft", "known_error": "On compounds of Pa to Cm in our tests, with or without rVV10, it missed over 50 measured formation enthalpies by 0.07 to 0.08 eV per atom and 147 volumes by 2.2% on average. Its competing phases and elements may have used any of our builds. Put on one zero, their energies agreed within 0.13 meV per atom in nine of ten, but about one magnetic run in fifty ended in another state."}, "notes": ["A learned potential took the relaxation's first steps, and DFT finished it. No distortion of lower symmetry was looked for, except any that an order of spins or orbitals brings, so the crystal may be unstable against one.", "The values with spin–orbit coupling rest on a further run, with no atom moved. All the others leave it out. With Pa to Cm we haven't tested the coupling's effect on the formation energy against measurement, and it can differ much between functionals and between programs.", "The hull is built from a list of measured and predicted phases of these elements, in the same method. Most of those were relaxed by a learned potential and then loosely by DFT, which in a few left the potential's cell as it was.", "In our tests the cohesive energies of Th to Cm missed by up to 1 eV per atom.", "A label such as O1 counts that element's sites, in the structure's order.", "Our list of phases has no other structure of this formula, so none was compared.", "Uranium has no stable isotope, so this crystal is radioactive.", "Where empty 5f levels set the gap, that in r²SCAN+rVV10 can be far narrower than a hybrid functional's, and we haven't tested it against measurement.", "With spin–orbit coupling a gap in r²SCAN+rVV10 is usually too narrow, so it needn't be nearer the real one than the gap without."], "structure": {"cell": {"a": 12.568, "b": 5.942, "c": 5.453, "beta": 112.2}, "sites": [["Hg", "2a", 0, 0, 0], ["U", "2d", 0, 0.5, 0.5], ["Te", "4i", 0.2148, 0, 0.7047], ["O", "4i", 0.1616, 0, 0.9862], ["O", "4i", 0.4328, 0, 0.1437], ["O", "8j", 0.1225, 0.2269, 0.4844]], "relaxed_in": "r²SCAN+rVV10", "before_relaxation": {"source": "a calculated one from the Alexandria database", "space_group": "C2/m", "cell": {"a": 12.821, "b": 6.075, "c": 5.674, "beta": 112.73}, "sites": [["Hg", "2a", 0, 0, 0], ["U", "2d", 0, 0.5, 0.5], ["Te", "4i", 0.2095, 0, 0.7028], ["O", "4i", 0.1592, 0, 0.979], ["O", "4i", 0.4329, 0, 0.1507], ["O", "8j", 0.1203, 0.2276, 0.4868]]}}, "values": {"formation_energy_eV_per_atom": -1.735, "energy_above_hull_meV_per_atom": 29, "cohesive_energy_eV_per_atom": 4.61, "band_gap_eV": 2.33, "gap_is_direct": true, "least_direct_gap_eV": 2.33, "density_g_per_cm3": 7.24, "volume_Å3_per_atom": 15.71, "magnetic_order": "none", "formation_energy_with_spin_orbit_eV_per_atom": -1.735, "band_gap_with_spin_orbit_eV": 2.15, "least_direct_gap_with_spin_orbit_eV": 2.15, "dimensions_of_bonding": 2, "is_polar": false, "nearest_neighbours_Å": {"U–O": 1.8, "Te–O": 1.88, "Hg–O": 2.06}, "neighbours": {"Hg": "6 O (2 at 2.06 and 4 at 2.84 Å, the nearest two 180° apart) [4 more O at 3.26 Å]", "U": "6 O (2 at 1.80 and 4 at 2.26 Å, the nearest two 180° apart) [UO₆ octahedron, uneven bonds]", "Te": "3 O (2 at 1.88 and 1 at 1.89 Å) [TeO₃ trigonal pyramid]", "O1": "1 Te at 1.89 Å and 1 Hg at 2.06 Å (Te–O–Hg 133°)", "O2": "1 U at 1.80 Å", "O3": "1 Te at 1.88 Å, 1 U at 2.26 Å and 1 Hg at 2.84 Å"}, "lowest_mixture_of_other_formulas": [{"formula": "UTe3O9", "space_group": "Pa-3", "share_of_atoms": 0.542, "formation_energy_eV_per_atom": -1.817}, {"formula": "UTeO5", "space_group": "Pbcm", "share_of_atoms": 0.175, "formation_energy_eV_per_atom": -2.381, "structure_is_from": "the Materials Project"}, {"formula": "Hg3TeO6", "space_group": "Ia-3", "share_of_atoms": 0.167, "formation_energy_eV_per_atom": -0.756, "structure_is_from": "the Materials Project"}, {"formula": "Hg2UO4", "space_group": "P2_1/c", "share_of_atoms": 0.117, "formation_energy_eV_per_atom": -2.03, "structure_is_from": "our own calculations"}], "energy_above_that_mixture_meV_per_atom": 29}, "notes_on_the_results": {"notes": ["Through its 6 O, Hg shares edges with 2 Te, and corners with 4 U and 2 Te. Through its 6 O, U shares corners with 4 Hg and 4 Te. Through its 3 O, Te shares an edge with 1 Hg, and corners with 1 Hg and 2 U.", "The strongest bonds, judged by their lengths, form layers, and the shortest contact between those is Te–O at 2.88 Å.", "The formation energy is relative to solid Hg, α-U, trigonal Te and O₂ molecules.", "No moments survive from a start with parallel spins.", "The band gap is direct, at the zone-boundary point k = (1, 0, −0.5). The conduction bands are as low at a point near k = (0.65, 0, −0.33), to within 0.01 eV. Here k is in the reciprocal axes of the conventional cell."]}, "run_times": {"relaxation_and_ground_state": ["The learned potential PET-OMat, first guess at the structure, which DFT may not use (12 atoms): 9 s on 4 vCPUs (AMD EPYC).", "r²SCAN+rVV10 single point, 2 runs (12 atoms): 17 s (32 k-points) and 43 s (48 k-points, spin-polarised) on 4 vCPUs (Intel Xeon).", "r²SCAN+rVV10 relaxation, 2 runs (12 atoms): 25 s (240 k-points, 2 steps) and 96 s (48 k-points, 13 steps) on 16 vCPUs (Intel Xeon).", "r²SCAN+rVV10 single point with band energies (12 atoms, 48 k-points, bands at 117 k-points): 14 s on 16 vCPUs (Intel Xeon).", "r²SCAN+rVV10 single point with band energies, 2 runs (12 atoms, 48 k-points): 12 s (bands at 25 k-points) and 12 s (bands at 29 k-points) on 4 vCPUs (Intel Xeon).", "r²SCAN+rVV10+SOC single point with band energies, 2 runs (12 atoms, 32 k-points): 10 s (with a search for the band edges over many further k-points) and 23 s (bands at 12 k-points) on 16 vCPUs (Intel Xeon).", "Together these used 51 vCPU-minutes."]}}